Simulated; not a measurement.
{"formula": "Cu2PtF6", "space_group": "C2/c", "property": "magnetic ground state among collinear orders", "method": {"name": "r²SCAN+U+rVV10 (U = 3 eV on Cu)", "program": "dft", "known_error": "It can choose the wrong order, or give one to a crystal that really has none, and on three antiferromagnets of divalent Cu in our tests, r²SCAN with a U made the strongest coupling 1.3 to 1.9 times the measured one. Its competing phases and elements may have used one too. Put on one zero, their energies agreed within 0.13 meV per atom in nine of ten, but about one magnetic run in fifty ended in another state."}, "notes": ["The moments are spins alone, and a site's is that within a sphere whose radius is about 0.4 of its atom's shortest bond.", "A label such as F1 counts that element's sites, in the structure's order.", "The values with spin–orbit coupling rest on a further run, with no atom moved and the spins started along c. All the others leave it out."], "caution": "Some of these results are doubtful; see the notes after them.", "structure": {"cell": {"a": 10.142, "b": 8.119, "c": 5.495, "beta": 102.52}, "sites": [["Cu", "8f", 0.1311, 0.1497, 0.1199], ["Pt", "4e", 0, 0.5192, 0.25], ["F", "8f", 0.138, 0.3467, 0.3218], ["F", "8f", 0.137, 0.3023, 0.8345], ["F", "8f", 0.1176, 0.0368, 0.4166]], "relaxed_in": "r²SCAN+U+rVV10 (U = 3 eV on Cu)", "starting_structure": "a calculated one from the Alexandria database"}, "values": {"magnetic_order": "ferromagnetic", "kind_of_order_is_decided_in_this_method": false, "net_moment_μB_per_formula_unit": 1.67, "magnetisation_T": 0.18, "site_moments_μB": {"Cu": 0.68, "F1": 0.04, "F2": 0.03, "F3": 0.08}, "spin_polarisation_at_fermi_level_percent": -87, "with_spin_orbit": {"sizes_of_spin_moments_μB": {"Cu": 0.69}, "net_spin_moment_μB_per_formula_unit": 1.82}, "without_it_on_the_same_k_points": {"sizes_of_spin_moments_μB": {"Cu": 0.69}, "net_spin_moment_μB_per_formula_unit": 1.59}, "list_of_orders": [{"order": "parallel spins", "energy_meV_per_magnetic_atom": 0}, {"order": "spins opposed in none of the Cu–Cu pairs at 3.28 Å, all at 3.40 Å and none at 3.67 Å", "energy_meV_per_magnetic_atom": 0.6}, {"order": "spins opposed in all of the Cu–Cu pairs at 3.28 Å, none at 3.40 Å and none at 3.67 Å", "energy_meV_per_magnetic_atom": 3.5}, {"order": "spins opposed in all of the Cu–Cu pairs at 3.28 Å, all at 3.40 Å and none at 3.67 Å", "energy_meV_per_magnetic_atom": 4.1}, {"order": "spins opposed in all of the Cu–Cu pairs at 3.28 Å, none at 3.40 Å and all at 3.67 Å", "energy_meV_per_magnetic_atom": 6.2}]}, "ground_state": {"method": "r²SCAN+U+rVV10", "program": "dft", "energy_above_hull_meV_per_atom": 114}, "notes_on_the_results": {"notes": ["By their coarse meshes of k-points, the list's energies can be several meV off.", "The polarisation is averaged over about 0.1 eV, and is negative since it favours the minority spin.", "The crystal's relaxation moved far from the starting structure.", "The magnetic order is undecided, since the lowest states are too close to rank with confidence. One of them has opposed spins and no net moment, and the values are for another. The pairs that F bridges at over 140° are Cu–F–Cu at 3.67 Å (153°).", "This is the lowest state found from 18 collinear starts. The list's distances and energies, per Cu, are from rougher runs with fewer k-points, on the structure relaxed from parallel spins. With the two compared states relaxed and with the full k-points, the best other state lies 0.7 meV per Cu higher. The list leaves out further states, from +4.2 up.", "The electrons with a U may settle in several states, and this is the lowest that a search found in this cell.", "The crystal comes out as a metal with its U, which suits insulators: a U favours moments, and an order of charges or orbitals that would open a gap can be missed."]}}